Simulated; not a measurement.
{"fragment": "Al(CH3CH(CH2)CH3)(Me-amd)", "formula": "AlC8H18N2", "abbreviations": {"CH3CH(CH2)CH3": "isobutyl, C4H9", "Me-amd": "N,N'-dimethylacetamidinate, C4H9N2"}, "face": "θ-CuAl₂(101)", "about": "Part of a network of reactions for the thermal atomic layer deposition of CuAl2 on itself. The slab was cut from the crystal at rev-vdW-DF2's lattice (a = 6.044, c = 4.870 Å), and is 6.3 Å thick, with its lowest 42% of atoms held and Al and Cu outermost. In rev-vdW-DF2 its surface energy is 20% above that of the lowest face that was tried, (001), at chemical potentials midway between those of the film's equilibria with its two neighbouring solids. In rev-vdW-DF2's tests of this slab with Cl, CO and an adatom, a finer k-mesh than the energies' moved an energy of adsorption by up to 0.03 eV (2.5%), a wider cell (where the site was the same) by 0.01 eV (1.1%), and more held layers by 0.11 eV (10.4%), where the percentages are of those energies' mean size. By rev-vdW-DF2's static energies this ending would take up more Al even at the film's Al-poor limit, so a lone fragment here binds to a face that would probably be partly covered. The film is taken to be this form of the crystal, though it may grow in another, or be amorphous.", "method": "Plane-wave PAW DFT. rev-vdW-DF2 made the structures and vibrations, from starts that learned potentials proposed, and r²SCAN+rVV10, optB88-vdW and RPBE are single points on those structures. optB88-vdW is close kin to rev-vdW-DF2, so their agreement shows little, and RPBE has no dispersion, so it binds large fragments too weakly. A star marks what is adsorbed. Each fragment is alone in its cell on a clean face, where a film that grows is crowded and rough. Energies are electronic, with no zero-point energy unless they say so. The slab is Al64Cu32, with its lowest 40 atoms held, in a cell of 1.88 nm² by 25 Å, with a dipole correction. Its k-mesh is 2×2 shifted for structures and 2×2 shifted for energies, which are extrapolated from a Gaussian smearing of 0.2 eV. Each energy had a search for lower electronic states. rev-vdW-DF2's also tested for a magnet, and the other methods have spin only where it found one. Free molecules and solids were relaxed in rev-vdW-DF2 too, in cells and meshes of their own, and each method has one cutoff for them and the slab. Atoms count as bonded within 1.22 times the sum of their covalent radii plus 0.1 Å, and hollows of different stacking aren't told apart. Wavenumbers are with the slab held still, so by the reduced mass the stretch of a bond to one of its atoms is too low, by up to about half where that atom is much the lighter.", "search": "The learned potential PET-MAD relaxed 112 starts, which were made by docking it at random sites. It then tried 96 changes to the lowest. Another learned potential relaxed 144 more starts. DFT relaxed 4 of the proposed structures.", "known_errors": ["Against 9 binding energies of H, O and small molecules on Ru, Rh and Ir, derived from measurements, the mean absolute error was 0.33 eV (29% of the mean size) in rev-vdW-DF2, 0.49 (43%) in r²SCAN+rVV10, 0.33 (29%) in optB88-vdW and 0.29 (25%) in RPBE. In rev-vdW-DF2, all of them were too strong. RPBE's error is mostly that of NH₃ and two alkanes, which it binds too weakly or not at all. In rev-vdW-DF2, 7 differences between them of over 0.2 eV (0.61 on average) were 25% off, and 100% had the right sign. So rev-vdW-DF2 missed our pass mark (0.2 eV and 25%, with differences under 50% off and 85% right in sign). Trends between faces are barely tested. No measured case had a halogen, a precursor or a large ligand, or was on Mo or a compound.", "In all 26 whole reactions that were checked against tabulated enthalpies (of metal halides, carbonyls and RuO₄), all four methods put the way from the gaseous precursor to the film too far uphill, by a mean 1.6 to 1.9 eV a molecule (47% to 57% of the mean size). Their spread doesn't show this error, and how it's shared among the steps is unknown.", "A random 75 early fragments were searched again, about three times as hard and from another seed. In rev-vdW-DF2 that found a state over 0.1 eV lower (3% of a mean formation energy) in 6 of them, by at most 0.8 eV. The larger ones among them had had about 50 to 65 starts on PET-MAD, where later ones have 112."], "first_starts_that_became_something_else_on_PET-MAD": {"Al(Me-amd)* + CH3CH(CH2)CH3*": 2}, "formation_energy_eV": {"reaction": "Al(solid) + 8 CH4(g) + 2 NH3(g) → Al(CH3CH(CH2)CH3)(Me-amd)* + 10 H2(g)", "rev-vdW-DF2": 4.56, "r²SCAN+rVV10": 5.17, "optB88-vdW": 4.22, "RPBE": 7.51, "range": "3.29 eV, 61% of their mean size (0.95 eV without RPBE)", "signs": "agree"}, "in_rev-vdW-DF2": {"bonded": "Al to 1 Al and 1 Cu; N to 1 Al", "bonds_to_the_slab_Å": {"Al1–Cu(s)": [2.37], "Al1–Al(s)": [2.91], "N25–Al(s)": [2.08]}, "own_bonds_Å": {"Al1–C2": 1.98, "C2–C5": 1.54, "C5–C7": 1.53, "C5–C11": 1.53, "Al1–N19": 1.97, "C15–N19": 1.45, "Al1–C20": 2.46, "N19–C20": 1.31, "C20–C21": 1.49, "Al1–N25": 2.07, "C20–N25": 1.4, "N25–C26": 1.48}, "bader_charge_e": 0.37, "bader_charges_e": {"Al1": 2.1, "C2": -0.67, "C5": 0.08, "C7": 0.02, "C11": 0.02, "C15": 0.33, "N19": -1.34, "C20": 0.94, "C21": 0.0, "N25": -1.46, "C26": 0.3}, "work_function_eV": {"clean": 4.58, "with_it": 3.72}, "d_band_centre_of_the_bonded_atoms_when_clean_eV": -3.3, "largest_move_of_a_slab_atom_Å": 0.09, "wavenumbers_cm-1": "31 40 46 49 58 71 83 88 100 107 120 152 173 196 212 236 242 247 268 275 293 339 346 372 411 436 537 554 607 629 652 786 803 894 922 932 937 992 1001 1029 1044 1086 1103 1121 1140 1142 1156 1165 1179 1292 1298 1300 1344 1352 1362 1382 1390 1405 1410 1411 1424 1434 1438 1440 1443 1445 1446 1448 1570 2810 2877 2903 2908 2919 2919 2921 2922 2962 2976 2981 2982 2984 2990 2994 2995 3029 3049", "poses_and_their_eV_above_it_on_the_structures_mesh": [["Al to 1 Al and 1 Cu; N to 1 Al", 0.0], ["Al to 1 Al and 1 Cu; N to 1 Al", 0.04], ["Al to 1 Al and 1 Cu; N to 1 Al", 0.08]], "structure_Å": "Al1 0.00 0.00 1.93; C2 1.33 0.83 3.13; H3 1.14 0.52 4.18; H4 2.30 0.38 2.85; C5 1.43 2.36 3.06; H6 1.48 2.66 1.98; C7 0.19 3.03 3.65; H8 -0.74 2.68 3.16; H9 0.10 2.78 4.73; H10 0.22 4.12 3.56; C11 2.70 2.89 3.72; H12 3.60 2.45 3.26; H13 2.71 2.63 4.80; H14 2.78 3.99 3.64; C15 -2.88 -0.57 3.27; H16 -3.05 0.51 3.18; H17 -2.99 -0.85 4.33; H18 -3.65 -1.08 2.68; N19 -1.54 -0.88 2.79; C20 -1.05 -2.09 2.69; C21 -1.67 -3.36 3.17; H22 -2.71 -3.21 3.48; H23 -1.10 -3.76 4.02; H24 -1.63 -4.11 2.36; N25 0.15 -2.06 1.99; C26 1.25 -2.91 2.49; H27 1.48 -2.66 3.54; H28 1.01 -3.99 2.41; H29 2.15 -2.72 1.88; Cu(s) -0.54 0.30 -0.36; Al(s) -0.14 -2.12 -0.06"}, "run_times": ["a search for a fragment's poses with the learned potential PET-MAD (125 atoms): 1,154 s on 16 vCPUs (Intel Xeon).", "relaxations with a learned potential, and not DFT (125 atoms): 39 s on one shared H100.", "rev-vdW-DF2 relaxation of a slab, 5 runs (96 to 125 atoms): 142 to 1,218 s each on 16 vCPUs (AMD EPYC, Intel Xeon).", "rev-vdW-DF2 single point on a slab, with a search for lower electronic states, 3 runs (96 to 125 atoms): 40 to 211 s each on 16 vCPUs (Intel Xeon).", "r²SCAN+rVV10 single point on a slab, with a search for lower electronic states, 2 runs (96 to 125 atoms): 120 to 136 s each on 16 vCPUs (AMD EPYC, Intel Xeon).", "optB88-vdW single point on a slab, with a search for lower electronic states, 2 runs (96 to 125 atoms): 31 to 100 s each on 16 vCPUs (AMD EPYC, Intel Xeon).", "RPBE single point on a slab, with a search for lower electronic states, 2 runs (96 to 125 atoms): 27 to 93 s each on 16 vCPUs (AMD EPYC, Intel Xeon).", "rev-vdW-DF2 force constants of an adsorbate by finite differences in the DFT code, 5 runs (125 atoms): 960 to 2,383 s each on 16 vCPUs (AMD EPYC, Intel Xeon)."]}